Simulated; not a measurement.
{"formula": "Ta2C", "space_group": "P-3m1", "property": "relaxed structure and ground state", "method": {"name": "r²SCAN", "program": "VASP 6.6.1", "in_general": "The crystal is relaxed with density functional theory in VASP, a plane-wave PAW code, using r²SCAN, a meta-GGA functional, with spin. DFT starts from a learned potential's guess (PET-MAD or PET-OMat) where that lies near the starting structure, and from the starting structure too where the guess goes far. A few collinear magnetic orders are tried wherever a moment survives, and the relaxation keeps the starting symmetry unless such an order lowers it. All this is at 0 K, for perfectly ordered crystals, without zero-point energy, spin–orbit coupling, a Hubbard U or long-range dispersion forces. VASP gives the energies, forces and stresses, and our own optimiser moves the atoms and the cell, with the stress corrected for the finite cutoff."}, "structure": {"cell": {"a": 3.109, "c": 4.941}, "sites": [["Ta", "2d", "1/3", "2/3", 0.2539], ["C", "1a", 0, 0, 0]], "relaxed_in": "r²SCAN", "starting_structure": "a measured one from the Crystallography Open Database", "before_relaxation": {"space_group": "P-3m1", "cell": {"a": 3.106, "c": 4.946}, "sites": [["Ta", "2d", "1/3", "2/3", 0.252], ["C", "1a", 0, 0, 0]]}}, "values": {"volume_Å3_per_atom": 13.79, "density_g_per_cm3": 15.01, "formation_energy_eV_per_atom": -0.692, "cohesive_energy_eV_per_atom": 8.49, "band_gap_eV": 0.0, "magnetic_order": "none"}, "measured": ["Measured at an unlisted temperature: a = 3.106 Å and c = 4.946 Å (Zeitschrift für Kristallographie - New Crystal Structures 216, 329, 2001; COD 8101059). The relaxed volume is 0.1% larger. In the measured cell, the relaxed fractional coordinates put every atom within 0.01 Å of its measured place."], "notes_on_the_results": {"notes": ["Relaxed Ta₂C: space group P-3m1, 3 atoms in the primitive cell, 13.79 Å³ per atom, 15.01 g/cm³", "Neighbours: Ta has 3 C at 2.19 Å and 12 Ta (3 at 3.02, 3 at 3.09 and 6 at 3.11 Å). C has 6 Ta at 2.19 Å [CTa₆ octahedron].", "Formation energy: −0.692 eV per atom, from bcc Ta (space group Im-3m) and graphite (space group P6_3/mmc).", "Cohesive energy: 8.49 eV per atom, from free atoms. The elements' own are Ta 7.90, C 7.61. These all leave out spin–orbit coupling, which usually lowers a free atom's energy more than a bound one's, and so would probably lower the crystal's cohesive energy by up to about 0.30 eV per atom.", "Magnetism: no moments. No lower state came from starting with parallel spins.", "Band gap (r²SCAN): none, so it is a metal. Its electrons could fill whole bands, but these overlap the next by at least 0.77 eV. The density of states at the Fermi level, averaged over about 0.1 eV, is 0.22 per eV per atom."]}, "run_times": {"this_calculation": ["VASP, r²SCAN single point, 3 runs (3 atoms, light settings): from 34 s (700 k-points) to 78 s (700 k-points, spin-polarised) on 4 vCPUs (Intel Xeon), summing to 2.5 min.", "The learned potential PET-OMat, finite-difference Hessian to precondition DFT's relaxation, 2 runs (3 atoms): 8 to 9 s each on 4 vCPUs (Intel Xeon).", "VASP, r²SCAN relaxation (3 atoms, 576 k-points, 2 steps): 84 s on 4 vCPUs (Intel Xeon).", "VASP, r²SCAN relaxation (3 atoms, 3,179 k-points, 3 steps): 2.5 min on 16 vCPUs (Intel Xeon).", "VASP, r²SCAN single point with band energies (3 atoms, 1,352 k-points, bands at 349 k-points): 84 s on 4 vCPUs (AMD EPYC).", "Together these used 61 vCPU-minutes."]}}